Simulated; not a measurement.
{"formula": "BeSiN2", "space_group": "I-42d", "property": "point defect", "of": {"defect": "N on Si's site"}, "method": {"name": "HSE06 supercell at one k-point, with the atoms held where r²SCAN left them after a search in PBEsol, and corrected for its size", "program": "VASP 6.6.1, with our DFT code for the band gap and the permittivities, and pydefect 0.10.1 for the correction"}, "notes": ["Charges from +1 to −1 were calculated, in a supercell of 96 atoms whose images lie 9.5 Å apart. There, at one mean-value k-point, away from Γ, VASP relaxed ten defect structures with PBEsol, and then, with r²SCAN, the best at each charge that the defect held. A relaxation stops, often at its first step in the second functional, once it is predicted to gain under 4 meV more in the first or 8 meV in the second, and that gain is counted. One that runs out of steps may have up to 50 meV left. The size correction (after Kumagai and Oba) uses a static permittivity of 8.2 to 8.4 by axis.", "Only the nearest neighbours are listed, so longer bonds may be left out.", "The remaining notes are on the crystal's structure and ground state.", "The gap in r²SCAN is typically 20 to 30% too narrow, by our tests."], "caution": "Some of these results are doubtful; see the notes after them.", "values": {"host_band_gap_eV": 4.87, "stable_charges": null, "transition_levels": [{"charges": "+1/0", "above_valence_band_eV": 2.97, "below_conduction_band_eV": 1.9}, {"charges": "0/-1", "above_valence_band_eV": 3.61, "below_conduction_band_eV": 1.25}]}, "structure": {"cell": {"a": 4.051, "c": 8.116}, "sites": [["Be", "4a", 0, 0, 0], ["Si", "4b", 0, 0, 0.5], ["N", "8d", 0.2558, 0.25, 0.125]], "relaxed_in": "r²SCAN", "starting_structure": "a calculated one from the Alexandria database"}, "ground_state": {"method": "r²SCAN", "program": "our DFT code", "energy_above_hull_meV_per_atom": 0, "magnetic_order": "none"}, "notes_on_the_results": {"notes": ["VASP then ran HSE06 on three of the defect's structures and on the perfect cell, with the atoms held. Those are the states that were stable in r²SCAN or might become so, and the hybrid hasn't tested any other charge. The valence-band top is the perfect cell's highest level, moved by r²SCAN's step from its k-point to the true top, and the gap of 4.9 eV is HSE06's by our DFT code.", "The study in r²SCAN has these doubts. A separate search, for the crystal's doping limits, found this defect lower, with a formation energy at the valence-band top of 4.92 eV at a charge of +2 and 16.76 eV at −2. So which charges are stable isn't settled, nor is any level or energy that this undercuts. The hybrid ran only on its structures, so a level beside a charge of +2 and −2 isn't settled here either.", "As the Fermi level rises through the gap, the defect's charge seems to go from +1 to 0, then −1. (+1/0) lies 2.97 eV above the valence-band top and 1.90 eV below the conduction-band bottom. (0/−1) lies 3.61 eV above the valence-band top and 1.25 eV below the conduction-band bottom.", "Counting from the valence-band top, the study from r²SCAN's energies, in the same gap, has (+1/0) at 2.91 eV; (0/−1) at 3.77 eV.", "At a charge of +1, it has 4 N at 1.54 Å, where Si had 4 N at 1.74 Å. At a charge of 0, with one unpaired electron and 85% of the atoms' spin on two N, it has 3 N at 1.49 Å, where Si had 4 N at 1.74 Å (of which 1 N is now 2.22 Å away), and lies 0.3 Å off the site. At a charge of −1, it has 3 N at 1.52 Å, where Si had 4 N at 1.74 Å (of which 1 N is now 2.75 Å away), and lies 0.8 Å off the site.", "HSE06 often makes so wide a gap too narrow, by a few tenths of an eV or, in the widest, by over 2 eV, so levels may lie further from one edge or both than is given, and one just inside the true gap may be missed.", "Another form of this crystal is 2 meV per atom lower, so this one may be unstable to a distortion that this supercell can't hold."], "on_the_method": {"known_error": "This sort of defect wasn't checked systematically, but donors' levels deeper than 0.1 eV were 0.3 eV from measured ones on average, and anion vacancies' 0.5 eV."}}, "run_times": {"this_property": ["Our DFT code, r²SCAN single point (8 atoms, 128 k-points): 5 s on 4 vCPUs (Intel Xeon).", "Our DFT code, HSE06 single point with band energies (8 atoms, 75 k-points, bands at 1 k-point): 8 s on 16 vCPUs (Intel Xeon).", "Our DFT code, r²SCAN single point with band energies (8 atoms, 245 k-points, bands at 4 k-points): 5 s on 4 vCPUs (Intel Xeon).", "Our DFT code, r²SCAN DFPT Γ-point phonons, permittivity and Born charges with their ground state (8 atoms, 128 k-points, further k-points of its own for the field's response): 17 s on 4 vCPUs (AMD EPYC).", "pydefect, finite-size charge corrections, 11 runs: 2 to 3 s each on 4 vCPUs (Intel Xeon), summing to 24 s.", "Its runs, timed or not, include those on the perfect crystal, and the semilocal search for the defect's structures."]}}